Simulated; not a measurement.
{"formula": "VAl2", "space_group": "I4_1/amd", "property": "plasma frequency and Fermi velocity", "method": {"name": "r²SCAN", "program": "The DFT code and BoltzTraP2 26.3.1", "known_error": "In our tests on 28 metals, its plasma frequencies missed the measured ones by 13% in the median and were mostly too high, most of all in the magnets Fe and FeSn, at 1.7 and 2.6 times the measured."}, "notes": ["BoltzTraP2 interpolated the bands from 119 irreducible k-points. The sums over the Fermi surface are at 300 K, without spin–orbit coupling. The plasma frequency is Drude's, unscreened. All electrons are taken to have one mean free path λ, which isn't calculated. Correlations that make electrons heavier are left out."], "values": {"plasma_frequency_eV": 2.5, "rms_fermi_velocity_1e5_m_per_s": 2.89, "resistivity_times_mean_free_path_1e-16_ohm_m2": 23.8, "lowest_plasma_frequency_eV": 1.71, "highest_plasma_frequency_eV": 2.82, "resistivity_times_mean_free_path_along_best_axis_1e-16_ohm_m2": 18.4, "resistivity_times_mean_free_path_along_worst_axis_1e-16_ohm_m2": 57.3}, "structure": {"origin_choice": 2, "cell": {"a": 3.819, "c": 23.65}, "sites": [["V", "8e", 0, 0.25, 0.2983], ["Al", "8e", 0, 0.25, 0.1243], ["Al", "8e", 0, 0.25, 0.7875]], "relaxed_in": "r²SCAN", "starting_structure": "a calculated one from the Alexandria database"}, "ground_state": {"method": "r²SCAN", "program": "dft", "energy_above_hull_meV_per_atom": 92, "magnetic_order": "none"}, "notes_on_the_results": {"notes": ["The plasma frequency is 2.82 eV in the ab plane and 1.71 along c, with a root mean square of 2.50.", "The resistivity times λ is 18.4 × 10⁻¹⁶ Ω m² in the ab plane and 57.3 along c, with a harmonic mean of 23.8."]}, "run_times": {"this_property": ["r²SCAN single point with band energies (12 atoms, 256 k-points, bands at 65 k-points): 14 s on 4 vCPUs (AMD EPYC).", "r²SCAN single point with band energies, 2 runs (12 atoms, 256 k-points): 5 s (bands at 119 k-points) and 10 s (bands at 320 k-points) on 16 vCPUs (AMD EPYC).", "BoltzTraP2, band interpolation and Boltzmann transport, 2 runs (12 atoms, 7 bands): 4 s (65 irreducible k-points) and 4 s (119 irreducible k-points) on 4 vCPUs (AMD EPYC).", "Together these used 5.5 vCPU-minutes."]}}